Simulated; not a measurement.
{"formula": "VSi2", "space_group": "P6_422", "property": "surface energy and work function", "of": {"face": "(1 0 -1 0)", "terminations": ["V, with 2 Si at 0.64 Å beneath it as cut", "2 Si, with Si at 0.64 Å beneath it as cut"]}, "method": {"name": "r²SCAN on a slab", "program": "dft", "known_error": "In our r²SCAN tests on four faces of Fe and Ni, work functions were 0.25 to 1.0 eV too low, and Fe's mean surface energy matched measurement; other magnets' are untested."}, "notes": ["The slab was started in the crystal's magnetic order, and no other was tried at the face.", "The surface stress is rough: in our test on one face of a metal, it went from 0.8 to 1.9 N/m with the mesh and the thickness.", "The cut breaks 31.4 V–Si (2.49 to 2.65 Å), 24.4 Si–Si (2.46 to 2.65 Å) and 7.0 V–V (3.09 Å) bonds per nm², for the two new faces together.", "The slab's two sides differ, so its energy and stress are their means, and any pair of numbers is in the order of the terminations.", "The slab is bare and stoichiometric. A learned potential (PET-OMat) chose its cut and starting positions, from which r²SCAN relaxed it, with its middle held. A reconstruction may have been missed, and no other thickness was tried."], "caution": "The crystal's structure or ground state is in some doubt; see the notes after the results.", "structure": {"cell": {"a": 4.53, "c": 6.325}, "sites": [["V", "3c", 0.5, 0, 0], ["Si", "6i", 0.1626, 0.3252, 0]], "relaxed_in": "r²SCAN", "starting_structure": "a measured one from the Crystallography Open Database", "slab": {"atoms": 27, "thickness_A": 11.8, "surface_cell": {"a": 4.53, "b": 6.33, "gamma": 90.0}}}, "values": {"mean_surface_energy_J_per_m2": 2.36, "work_function_eV": [3.66, 4.41], "mean_tensile_surface_stress_averaged_over_directions_N_per_m": 1.4, "outer_atoms_move_out_from_slab_middle_A": [{"V": -0.14}, {"Si": -0.15}]}, "measured": ["The measured work function is 4.63 eV, on a bulk sample (quoted by Drummond, 1999).", "A measured value depends on the face, and on how clean and flat the surface was.", "Measured on VSi2 (P6222): work function 3.2 eV (298 K)."], "ground_state": {"method": "r²SCAN", "program": "dft", "energy_above_hull_meV_per_atom": 0, "magnetic_order": "ferromagnetic", "kind_of_order_is_decided_in_this_method": false}, "notes_on_the_results": {"notes": ["Another cut of this face gives 2.34 J/m².", "The remaining notes are on the crystal's structure and ground state.", "The magnetic order is undecided, since the lowest states are too close to rank with confidence. DFT often gives a metal weak moments that the real one lacks, so this one's may not be real."]}, "run_times": {"this_property": ["The learned potential PET-OMat, first guess at the structure, which DFT may not use (9 atoms): 7 s on 4 vCPUs (Intel Xeon).", "The learned potential PET-OMat, screening and relaxations of candidate slabs, 4 runs (at most 96 atoms): from 24 s (1 face) to 88 s (14 faces) on 16 vCPUs, summing to 3.0 min.", "r²SCAN relaxation in a fixed cell, 6 runs (spin-polarised, cell with vacuum): from 67 s (18 atoms, 64 k-points, 4 steps) to 24 min (36 atoms, 64 k-points, 5 steps) on 16 vCPUs, summing to 68 min.", "r²SCAN single point, 13 runs: from 34 s (9 atoms, 1,584 k-points, spin-polarised) to 10 min (54 atoms, 60 k-points, spin-polarised, cell with vacuum) on 16 vCPUs (AMD EPYC), summing to 49 min.", "r²SCAN single point (9 atoms, 1,680 k-points): 2.8 min on 4 vCPUs (Intel Xeon).", "Together these used 32 vCPU-hours.", "These runs were for 5 cuts of its faces together."]}}